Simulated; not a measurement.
{"formula": "BaGa4Se7", "space_group": "Pc", "property": "relaxed structure and ground state", "method": {"name": "vdW-DF2", "program": "VASP 6.6.1", "in_general": "The crystal is relaxed with density functional theory in VASP, a plane-wave PAW code, using vdW-DF2, a nonlocal van der Waals functional, with spin. DFT starts from a learned potential's guess (PET-MAD or PET-OMat) where that lies near the starting structure, and from the starting structure too where the guess goes far. A few collinear magnetic orders are tried wherever a moment survives, and the relaxation keeps the starting symmetry unless such an order lowers it. All this is at 0 K, for perfectly ordered crystals, without zero-point energy, spin–orbit coupling or a Hubbard U. VASP gives the energies, forces and stresses, and our own optimiser moves the atoms and the cell, with the stress corrected for the finite cutoff."}, "structure": {"cell": {"a": 7.973, "b": 6.829, "c": 15.367, "beta": 121.07}, "sites": [["Ba", "2a", 0, 0.1541, 0], ["Ga", "2a", 0.0739, 0.3462, 0.3218], ["Ga", "2a", 0.3285, 0.1331, 0.8228], ["Ga", "2a", 0.5539, 0.336, 0.3042], ["Ga", "2a", 0.5697, 0.4869, 0.0474], ["Se", "2a", 0.2393, 0.4057, 0.5058], ["Se", "2a", 0.2326, 0.4791, 0.7371], ["Se", "2a", 0.4537, 0.0149, 0.2186], ["Se", "2a", 0.5745, 0.1347, 0.0081], ["Se", "2a", 0.7481, 0.468, 0.7432], ["Se", "2a", 0.7802, 0.3482, 0.4906], ["Se", "2a", 1.0004, 0.0028, 0.7772]], "relaxed_in": "vdW-DF2", "starting_structure": "a measured one from the Crystallography Open Database", "before_relaxation": {"space_group": "Pc", "cell": {"a": 7.625, "b": 6.511, "c": 14.702, "beta": 121.24}, "sites": [["Ba", "2a", 0, 0.1465, 0], ["Ga", "2a", 0.0712, 0.3417, 0.3184], ["Ga", "2a", 0.3265, 0.1368, 0.8212], ["Ga", "2a", 0.5567, 0.3341, 0.3055], ["Ga", "2a", 0.5639, 0.4928, 0.0464], ["Se", "2a", 0.2354, 0.3901, 0.5042], ["Se", "2a", 0.2345, 0.4822, 0.7367], ["Se", "2a", 0.4666, 0.008, 0.2231], ["Se", "2a", 0.558, 0.1367, 0.0075], ["Se", "2a", 0.747, 0.4693, 0.7423], ["Se", "2a", 0.7815, 0.3494, 0.4932], ["Se", "2a", 0.9936, 0.0052, 0.7657]]}}, "values": {"volume_Å3_per_atom": 29.86, "density_g_per_cm3": 4.49, "formation_energy_eV_per_atom": -0.869, "band_gap_eV": 1.02, "least_direct_gap_eV": 1.02, "magnetic_order": "none"}, "measured": ["Measured at 93 K: a = 7.625 Å, b = 6.511 Å, c = 14.702 Å and β = 121.24° (Yao et al., Inorganic Chemistry, 2010; COD 4316718). The relaxed volume is 14.8% larger. In the measured cell, the relaxed fractional coordinates put every atom within 0.14 Å of its measured place."], "notes_on_the_results": {"notes": ["Relaxed BaGa₄Se₇: space group Pc, 24 atoms in the primitive cell, 29.86 Å³ per atom, 4.49 g/cm³", "Neighbours: Ba has 8 Se at 3.46 to 4.00 Å [1 more Se at 4.25 Å]. Ga1, Ga2, Ga3 and Ga4 have 4 Se at 2.46 to 2.62 Å [GaSe₄ tetrahedron, angles 98 to 126°]. Se1, Se3, Se4 and Se7 have 2 Ga at 2.46 to 2.50 Å (98 to 102° apart) and 1 Ba at 3.46 to 3.58 Å. Se2 and Se5 have 3 Ga at 2.53 to 2.62 Å and 1 Ba at 4.00 Å. Se6 has 2 Ga at 2.48 and 2.52 Å (101° apart) and 2 Ba at 3.79 and 3.82 Å. The shortest Ga–Ga distance is 3.75 Å.", "Formation energy: −0.869 eV per atom, from bcc Ba (space group Im-3m), α-Ga (space group Cmce) and trigonal Se (space group P3_121).", "Magnetism: no moments survive from a start with parallel spins.", "Band gap (vdW-DF2): 1.02 eV, direct, at Γ."]}, "run_times": {"this_calculation": ["The learned potential PET-MAD, first guess at the structure, which DFT may not use (24 atoms): 13 s on 4 vCPUs (AMD EPYC).", "VASP, vdW-DF2 single point, 2 runs (24 atoms): 2.0 min (8 k-points, spin-polarised, light settings) and 2.1 min (36 k-points) on 32 vCPUs (AMD EPYC).", "The learned potential PET-OMat, finite-difference Hessian to precondition DFT's relaxation (24 atoms): 12 s on 4 vCPUs (AMD EPYC).", "VASP, vdW-DF2 relaxation (24 atoms, 8 k-points, 5 steps): 7.0 min on 32 vCPUs (AMD EPYC).", "VASP, vdW-DF2 single point with band energies (24 atoms, 18 k-points, bands at 47 k-points): 5.7 min on 32 vCPUs (AMD EPYC).", "Together these used 9.0 vCPU-hours."]}}